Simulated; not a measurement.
{"formula": "Cr2SeS3", "space_group": "P3m1", "property": "relaxed structure and formation energy", "method": {"name": "r²SCAN+rVV10", "program": "dft", "known_error": "On layered crystals in our tests, it missed measured formation enthalpies by 0.08 eV per atom and volumes by 1.9% on average. Its competing phases and elements may have used one too. Put on one zero, their energies agreed within 0.13 meV per atom in nine of ten, but about one magnetic run in fifty ended in another state."}, "notes": ["A learned potential took the relaxation's first steps, and DFT finished it. No distortion of lower symmetry was looked for, except any that an order of spins or orbitals brings, so the crystal may be unstable against one.", "The hull is built from a list of measured and predicted phases of these elements, in the same method. Most of those were relaxed by a learned potential and then loosely by DFT, which in a few left the potential's cell as it was.", "In our tests the cohesive energies of 22 transition metals missed by 0.4 eV per atom on average, and a compound carries its elements' errors in proportion.", "A label such as Cr1 counts that element's sites, in the structure's order.", "Its gap is called direct or indirect in the zone of the magnetic cell, which is 4 times as large as the crystal's primitive cell and folds its bands.", "Without a U, the gap in r²SCAN+rVV10 of a compound with moments on an open d shell can be several times too narrow.", "r²SCAN+rVV10 can choose the wrong magnetic order, or give one to a crystal that really has none."], "caution": "Some of these results are doubtful; see the notes after them.", "values": {"formation_energy_eV_per_atom": -0.655, "energy_above_hull_meV_per_atom": 227, "cohesive_energy_eV_per_atom": 3.89, "band_gap_eV": 0.35, "gap_is_direct": false, "least_direct_gap_eV": 0.49, "density_g_per_cm3": 4.34, "volume_Å3_per_atom": 17.82, "magnetic_order": "antiferromagnetic", "kind_of_order_is_decided_in_this_method": true, "net_moment_μB_per_formula_unit": 0.0, "dimensions_of_bonding": 2, "is_polar": true, "nearest_neighbours_Å": {"Cr–S": 2.31, "Cr–Se": 2.45}, "neighbours": {"Cr1": "6 S at 2.33 Å [CrS₆ trigonal prism]", "Cr2": "3 S at 2.31 Å and 3 Se at 2.45 Å [CrS₃Se₃ trigonal prism]", "Se": "3 Cr at 2.45 Å", "S1": "3 Cr at 2.31 Å", "S2": "3 Cr at 2.33 Å", "S3": "3 Cr at 2.33 Å"}, "shortest_distances_of_other_pairs_Å": {"Cr–Cr": 3.17}, "lowest_mixture_of_other_formulas": [{"formula": "Cr2S3", "space_group": "R-3", "share_of_atoms": 0.833, "formation_energy_eV_per_atom": -1.059, "structure_is_from": "the Materials Project"}, {"formula": "Se", "share_of_atoms": 0.167}], "energy_above_that_mixture_meV_per_atom": 227}, "structure": {"cell": {"a": 3.165, "c": 12.323}, "sites": [["Cr", "1a", 0, 0, 0], ["Cr", "1a", 0, 0, 0.4839], ["Se", "1b", "1/3", "2/3", 0.6163], ["S", "1b", "1/3", "2/3", 0.3693], ["S", "1c", "2/3", "1/3", 0.117], ["S", "1c", "2/3", "1/3", 0.883]], "relaxed_in": "r²SCAN+rVV10", "before_relaxation": {"source": "a calculated one from the Open Quantum Materials Database", "space_group": "P3m1", "cell": {"a": 3.081, "c": 13.947}, "sites": [["Cr", "1a", 0, 0, 0], ["Cr", "1a", 0, 0, 0.4954], ["Se", "1b", "1/3", "2/3", 0.6121], ["S", "1b", "1/3", "2/3", 0.3925], ["S", "1c", "2/3", "1/3", 0.1045], ["S", "1c", "2/3", "1/3", 0.8956]]}}, "notes_on_the_results": {"notes": ["Through its 6 S, Cr1 shares edges with 6 Cr. Through its 3 Se and 3 S, Cr2 shares edges with 6 Cr.", "The strongest bonds, judged by their lengths, form layers, and the shortest contact between those is S–S at 3.61 Å.", "The formation energy is relative to antiferromagnetic bcc Cr, trigonal Se and orthorhombic S₈.", "Another structure of this formula, one built by analogy in space group P3m1 too but with its atoms arranged differently, lies 32 meV per atom above the crystal.", "A non-collinear magnetic order, of which none was calculated, is likely to be lower.", "In its magnetic order, a distortion strains the crystal by up to 0.5%, which is averaged out in the structure that is given."]}, "run_times": {"relaxation_and_ground_state": ["The learned potential PET-OMat, first guess at the structure, which DFT may not use (6 atoms): 7 s on 4 vCPUs (AMD EPYC).", "r²SCAN+rVV10 single point, 22 runs: from 9 s (6 atoms, 128 k-points, light settings) to 21 s (12 atoms, 144 k-points, spin-polarised, light settings) on 4 vCPUs (AMD EPYC), summing to 5.5 min.", "r²SCAN+rVV10 single point, 15 runs (light settings): from 9 s (24 atoms, 36 k-points) to 42 s (24 atoms, 108 k-points, spin-polarised) on 16 vCPUs (AMD EPYC), summing to 4.6 min.", "r²SCAN+rVV10 relaxation, 16 runs: from 8 s (6 atoms, 432 k-points, 2 steps) to 82 s (12 atoms, 396 k-points, spin-polarised, 6 steps) on 16 vCPUs, summing to 10 min.", "r²SCAN+rVV10 relaxation (6 atoms, 225 k-points, 2 steps): 17 s on 4 vCPUs (AMD EPYC).", "r²SCAN+rVV10 single point (24 atoms, 36 k-points, spin-polarised, light settings): 63 s on 16 vCPUs (AMD EPYC).", "r²SCAN+rVV10 relaxation (24 atoms, 100 k-points, spin-polarised, 12 steps): 30 min on 16 vCPUs (AMD EPYC).", "r²SCAN+rVV10 single point with band energies, 3 runs (24 atoms, 100 k-points, spin-polarised): from 52 s (bands at 15 k-points) to 88 s (bands at 115 k-points) on 16 vCPUs (AMD EPYC), summing to 3.2 min.", "Together these used 14 vCPU-hours."]}}